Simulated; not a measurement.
{"film": "fluorosilicate glass (SiOF) with 7% F", "guest": "Rh", "charge": "+1", "method": "Plane-wave PAW DFT in our DFT code, at Γ, in fixed periodic cells with one added atom of the guest. Many starts were proposed by a learned potential, and r²SCAN found every structure here, with a cutoff of 330 eV, coarse grids and a held total spin. Energies are single points at those structures, with a free spin and the program's search for lower electronic states, in r²SCAN, r²SCAN+rVV10 and PBEsol at 570 eV, and in HSE06 and DD-PBE0 at 510 eV. (The cutoffs are smooth, and the program's warnings quote their upper ends, 10% higher.) Another method may prefer another site, spin or path than r²SCAN's. DD-PBE0 is PBE0 with 1/ε∞ of exact exchange, here 0.48. A full shell with a wide gap was tested for a magnetic state only in r²SCAN. There is no spin–orbit coupling, and no thermal or zero-point term. A cell's highest filled and lowest empty Kohn–Sham levels are given where they lie at the guest, shifted for its images, which can put them outside the gap.", "cells": "The film is modelled by 5 periodic cells, with no surface, which were chosen from 12 for a low energy and a wide gap. Each was built from chosen groups, with no dangling bond, by Wooten, Winer and Weaire's bond switching on our own rough springs, at a chosen 2.1 g/cm³, so its chemistry is assumed, and a deposited film has more defects. The learned potential PET-MAD-S 1.6 then relaxed each, with or without a brief anneal, and kept whichever of 50 or more local disturbances lowered it, and r²SCAN+rVV10 relaxed it to zero stress. This record uses 3 of them.", "check_against_measurements": "This film and charge haven't been checked. In the method's main check, which it missed, singly charged ions' barriers in SiO₂ and As₂Se₃ were about a quarter too low. Six looser comparisons were from 56% too low to 31% too high, and four disputed or doubtful measurements were missed by factors of 2 to 9.", "known_errors": "Cells' barriers scatter by a median 21% of their mean. A missed chain leaves a barrier too high, and a missed site too low. Searched twice as hard from another seed, 11 barriers under 2.8 eV moved by a mean of 7% (37% at worst). Higher ones are usually too high: 11 moved by a mean of 12% (39% at worst), mostly downwards. The RPA, at r²SCAN's structures, differed from 113 full shells' barriers by a mean of 4%, and VASP's r²SCAN from 14 barriers by 1%. In cells four times as large, 9 barriers at charge +1 moved by a mean of 1.4%, and 3 other saddles weren't found again. Real films have rarer and deeper traps, and other defects, than a few small cells do.", "film_alone": {"atoms_in_a_cell": {"Si": 36, "F": 8, "O": 68}, "density_g_per_cm3": 2.2, "r²SCAN_permittivity_at_Γ_as_a_median_of_three_cells": {"static": 3.58, "optical": 2.07}, "gap_at_Γ_eV": {"r²SCAN": 6.57, "r²SCAN+rVV10": 6.45, "PBEsol": 5.86, "HSE06": 7.68, "DD-PBE0": 10.86}}, "definitions": "A cell's barrier is the highest top on the lowest chain of hops found that takes the guest from its lowest site to a site at least 10 Å away, and counts from the lowest site. The search, in r²SCAN, pulled the guest from the low sites in many directions, ran elastic bands between some of them, converged the saddles that mattered, and relaxed to both sides of each. The other methods were run only at the first site and r²SCAN's one or two highest tops, so they can miss their own highest. It's that atom's own barrier, with no field and no other defect. The charge is the whole cell's, and the barrier has no correction for its images. The film's strain energy is that of its atoms as they stand, with the guest taken away, over the untouched film. Its lasting change compares the last site with the first, each emptied and relaxed. Two of the film's atoms count as bonded up to 0.33 Å over their covalent radii's sum, unless both are Si, Ge, B or P and they share two or more N, O or C neighbours. A bond is listed as broken or made only if their distance also changes by over 0.5 Å, and a metal's contacts with metals, Si or Ge aren't listed.", "this_charge's_mean_energy_over_the_stablest_at_mid-gap_eV": {"r²SCAN": 0.0, "HSE06": 0.0}, "mean_barrier_eV": {"r²SCAN": 0.57, "r²SCAN+rVV10": 0.59, "PBEsol": 0.62, "HSE06": 0.49, "DD-PBE0": 0.51}, "methods_spread_percent_of_r²SCAN's": 23, "methods_agree_on_the_cells'_order": false, "rates": {"about": "log₁₀ of the rate a second of such a move, from each method's mean barrier, with an assumed prefactor of 10¹³ a second, no field, and the film and the charge unchanged. An error of 0.2 eV is 1.5 powers of ten at 400 °C.", "100 °C": {"r²SCAN": 5.3, "r²SCAN+rVV10": 5.0, "PBEsol": 4.6, "HSE06": 6.4, "DD-PBE0": 6.1, "r²SCAN's_slowest_and_fastest_cells": [4.6, 6.4]}, "400 °C": {"r²SCAN": 8.7, "r²SCAN+rVV10": 8.6, "PBEsol": 8.4, "HSE06": 9.3, "DD-PBE0": 9.2, "r²SCAN's_slowest_and_fastest_cells": [8.3, 9.3]}}, "by_cell": {"cell 1": {"search": "284 pulls and 15 bands met 78 sites and 29 converged saddles, in 6,384 force calls, of which the last 3,710 gained little or nothing.", "barrier_eV": {"r²SCAN": 0.6, "r²SCAN+rVV10": 0.61, "PBEsol": 0.68, "HSE06": 0.53, "DD-PBE0": 0.53}, "r²SCAN": {"lowest_site": {"film's_bonds_changed": "none", "neighbours_Å": "O 2.35, O 2.37, F 2.42, O 2.54, O 2.66", "guest's_Bader_charge_e": 0.78, "cell's_moment_μB": 2.0, "guest's_Hirshfeld_moment_μB": 1.84, "highest_filled_level": {"over_the_film's_valence_edge_eV": 1.43, "share_on_the_guest": 0.9}, "lowest_empty_level": {"over_the_film's_valence_edge_eV": 3.51, "share_on_the_guest": 0.9}, "film's_strain_energy_eV": 0.4, "atoms_within_3.6_Å_of_the_guest_xyz": "O 1.07 0.19 2.08; O -0.66 0.21 -2.27; F 0.75 -2.17 -0.75; O -1.92 -1.33 1.00; O 2.66 -0.04 0.07; Si 2.56 -0.36 1.66; Si -1.95 -0.83 -2.39; Si -3.16 -0.45 0.38; O -3.00 -0.43 -1.23; O -3.12 1.02 1.00; O -1.38 -2.32 -2.15; O -0.78 1.87 2.81; Si 0.66 1.29 3.23; Si 0.03 -3.04 -1.90"}, "highest_top": {"distance_from_the_lowest_site_Å": 9.9, "film's_bonds_changed_since_then": "none", "neighbours_Å": "O 2.34, O 2.41", "guest's_Bader_charge_e": 0.78, "cell's_moment_μB": 2.0, "guest's_Hirshfeld_moment_μB": 1.87, "highest_filled_level": {"over_the_film's_valence_edge_eV": 1.03, "share_on_the_guest": 0.91}, "lowest_empty_level": {"over_the_film's_valence_edge_eV": 2.9, "share_on_the_guest": 0.91}, "film's_strain_energy_eV": 0.46, "atoms_within_3.6_Å_of_the_guest_xyz": "O -1.94 -0.26 1.29; O 0.33 -0.01 2.39; O 0.44 2.70 0.53; O 2.33 -1.39 -0.65; Si -1.19 -0.47 2.76; O 2.74 0.13 1.48; Si 3.27 -0.20 -0.01; Si 1.81 0.63 2.69; O -1.99 2.68 -0.42; F -1.83 -2.06 -2.02; Si -0.53 3.33 -0.63; O 3.11 1.07 -0.97; O 0.05 2.89 -2.04"}, "hops": [{"top_eV": 0.56, "neighbours_at_the_top_Å": "O 2.24, O 2.33, O 2.35, O 2.67", "next_site_eV": 0.03, "neighbours_there_Å": "O 2.29, O 2.31, O 2.35", "guest_moves_Å": 4.2, "film's_largest_move_Å": 0.3, "lesser_sites_passed": 3}, {"top_eV": 0.38, "neighbours_at_the_top_Å": "O 2.51, O 2.59, O 2.61", "next_site_eV": 0.26, "neighbours_there_Å": "O 2.37, O 2.50, O 2.56, O 2.63", "guest_moves_Å": 1.5, "film's_largest_move_Å": 0.3, "lesser_sites_passed": 1}, {"top_eV": 0.38, "neighbours_at_the_top_Å": "O 2.37, O 2.39, O 2.48", "next_site_eV": 0.21, "neighbours_there_Å": "O 2.28, O 2.31, O 2.37, O 2.44", "guest_moves_Å": 2.1, "film's_largest_move_Å": 0.3, "lesser_sites_passed": 2}, {"top_eV": 0.4, "neighbours_at_the_top_Å": "O 2.28, O 2.35, O 2.37", "next_site_eV": 0.29, "neighbours_there_Å": "O 2.37, O 2.40, O 2.41, O 2.51", "guest_moves_Å": 1.3, "film's_largest_move_Å": 0.4, "lesser_sites_passed": 1}, {"top_eV": 0.56, "neighbours_at_the_top_Å": "O 2.29, F 2.42", "next_site_eV": 0.37, "neighbours_there_Å": "O 2.37, O 2.37, F 2.55, O 2.56", "guest_moves_Å": 2.2, "film's_largest_move_Å": 0.5, "lesser_sites_passed": 2}, {"top_eV": 0.6, "neighbours_at_the_top_Å": "O 2.34, O 2.41", "next_site_eV": 0.54, "neighbours_there_Å": "O 2.35, O 2.38, O 2.40", "guest_moves_Å": 1.5, "film's_largest_move_Å": 0.5}], "film's_bonds_changed_at_the_end": "none", "lasting_change_in_the_film_eV": 0.0}}, "cell 2": {"search": "282 pulls and 14 bands met 85 sites and 27 converged saddles, in 6,603 force calls, of which the last 3,740 gained little or nothing.", "barrier_eV": {"r²SCAN": 0.49, "r²SCAN+rVV10": 0.47, "PBEsol": 0.38, "HSE06": 0.5, "DD-PBE0": 0.56}, "r²SCAN": {"lowest_site": {"film's_bonds_changed": "none", "neighbours_Å": "O 2.25, O 2.35, O 2.35, F 2.48", "guest's_Bader_charge_e": 0.78, "cell's_moment_μB": 2.0, "guest's_Hirshfeld_moment_μB": 1.84, "highest_filled_level": {"over_the_film's_valence_edge_eV": 1.66, "share_on_the_guest": 0.91}, "lowest_empty_level": {"over_the_film's_valence_edge_eV": 3.65, "share_on_the_guest": 0.89}, "film's_strain_energy_eV": 0.41, "atoms_within_3.6_Å_of_the_guest_xyz": "O 1.89 0.32 1.18; O -1.13 -1.78 1.04; O -2.31 -0.14 -0.46; F 1.44 -1.64 -1.18; F 0.06 0.12 2.94; Si -2.63 -1.34 0.59; O -1.67 1.24 -2.51; O 2.86 1.10 -1.14; Si 1.62 0.34 2.82; Si 3.27 0.54 0.31; Si -2.95 0.76 -1.67"}, "highest_top": {"distance_from_the_lowest_site_Å": 7.9, "film's_bonds_changed_since_then": "none", "neighbours_Å": "O 2.16, O 2.20, O 2.48", "guest's_Bader_charge_e": 0.74, "cell's_moment_μB": 2.0, "guest's_Hirshfeld_moment_μB": 1.82, "highest_filled_level": {"over_the_film's_valence_edge_eV": 1.37, "share_on_the_guest": 0.86}, "lowest_empty_level": {"over_the_film's_valence_edge_eV": 2.89, "share_on_the_guest": 0.89}, "film's_strain_energy_eV": 0.54, "atoms_within_3.6_Å_of_the_guest_xyz": "O -0.68 -0.97 1.81; O 1.55 0.43 -1.50; O -0.55 1.94 -1.45; Si 1.01 1.92 -1.95; Si -0.11 0.07 2.95; Si 1.64 -1.05 -2.21; O 1.78 -2.18 -1.07; O 1.49 0.27 2.69; O 0.18 -1.26 -2.86; O -0.74 3.02 0.86; Si -1.12 -2.57 1.82; O -1.75 -2.84 0.37; O -0.91 1.45 2.89; Si -1.42 3.05 -0.59"}, "hops": [{"top_eV": 0.43, "neighbours_at_the_top_Å": "O 2.26, O 2.38, O 2.41, F 2.41", "next_site_eV": 0.21, "neighbours_there_Å": "O 2.25, O 2.30, O 2.42, F 2.51", "guest_moves_Å": 3.2, "film's_largest_move_Å": 0.5, "lesser_sites_passed": 1}, {"top_eV": 0.31, "neighbours_at_the_top_Å": "O 2.38, O 2.39, O 2.45", "next_site_eV": 0.12, "neighbours_there_Å": "O 2.44, O 2.46, O 2.53, O 2.54, O 2.62", "guest_moves_Å": 1.2, "film's_largest_move_Å": 0.3, "lesser_sites_passed": 1}, {"top_eV": 0.32, "neighbours_at_the_top_Å": "O 2.35, O 2.39, O 2.56, O 2.63", "next_site_eV": 0.07, "neighbours_there_Å": "O 2.24, O 2.27, O 2.52, O 2.59", "guest_moves_Å": 1.3, "film's_largest_move_Å": 0.3}, {"top_eV": 0.38, "neighbours_at_the_top_Å": "O 2.22, O 2.23, O 2.53", "next_site_eV": 0.25, "neighbours_there_Å": "O 2.15, O 2.15, O 2.62", "guest_moves_Å": 1.5, "film's_largest_move_Å": 0.3}, {"top_eV": 0.49, "neighbours_at_the_top_Å": "O 2.16, O 2.20, O 2.48", "next_site_eV": 0.12, "neighbours_there_Å": "O 2.39, O 2.48, O 2.48", "guest_moves_Å": 3.1, "film's_largest_move_Å": 0.4, "lesser_sites_passed": 2}, {"top_eV": 0.31, "neighbours_at_the_top_Å": "O 2.23, O 2.35, O 2.39", "next_site_eV": 0.25, "neighbours_there_Å": "O 2.39, O 2.40, O 2.58", "guest_moves_Å": 3.9, "film's_largest_move_Å": 0.6, "lesser_sites_passed": 2}], "film's_bonds_changed_at_the_end": "none", "lasting_change_in_the_film_eV": 0.0}}, "cell 3": {"search": "342 pulls and 15 bands met 94 sites and 37 converged saddles, in 8,128 force calls, of which the last 4,036 gained little or nothing.", "barrier_eV": {"r²SCAN": 0.62, "r²SCAN+rVV10": 0.69, "PBEsol": 0.8, "HSE06": 0.44, "DD-PBE0": 0.43}, "r²SCAN": {"lowest_site": {"film's_bonds_changed": "none", "neighbours_Å": "O 2.40, O 2.45, O 2.48, O 2.49, O 2.54, O 2.56", "guest's_Bader_charge_e": 0.73, "cell's_moment_μB": 2.0, "guest's_Hirshfeld_moment_μB": 1.78, "highest_filled_level": {"over_the_film's_valence_edge_eV": 1.5, "share_on_the_guest": 0.88}, "lowest_empty_level": {"over_the_film's_valence_edge_eV": 3.65, "share_on_the_guest": 0.85}, "film's_strain_energy_eV": 0.46, "atoms_within_3.6_Å_of_the_guest_xyz": "O 0.35 0.98 2.16; O 0.92 -1.44 1.75; O -2.31 -0.90 -0.02; O -1.03 1.75 -1.45; O 2.09 -0.26 -1.42; O -1.01 -0.67 -2.25; Si -1.92 -1.72 -1.39; Si -0.77 0.85 -2.79; Si 0.92 -0.33 2.95; O -0.98 2.84 0.91; Si 2.14 1.08 -2.34; O -1.06 -3.04 -1.07; Si -0.14 2.55 2.26; Si -1.17 3.18 -0.66; O 0.77 1.10 -3.20; Si 2.62 -1.81 -1.42; Si 1.92 -2.65 1.25; O 2.25 2.35 -1.35"}, "highest_top": {"distance_from_the_lowest_site_Å": 6.5, "film's_bonds_changed_since_then": "none", "neighbours_Å": "O 2.31, O 2.34, F 2.40", "guest's_Bader_charge_e": 0.79, "cell's_moment_μB": 2.0, "guest's_Hirshfeld_moment_μB": 1.87, "highest_filled_level": {"over_the_film's_valence_edge_eV": 0.91, "share_on_the_guest": 0.9}, "lowest_empty_level": {"over_the_film's_valence_edge_eV": 2.61, "share_on_the_guest": 0.92}, "film's_strain_energy_eV": 0.44, "atoms_within_3.6_Å_of_the_guest_xyz": "O -2.12 0.78 0.50; O -0.31 0.50 2.26; F 1.00 -1.64 -1.44; Si -1.90 0.92 2.13; O 0.61 -2.97 0.68; O 1.91 1.03 -2.42; Si 0.36 -0.70 3.18; F 1.85 -0.78 2.68; Si -2.68 1.99 -0.47; Si 1.42 -3.01 -0.69; O -1.54 3.12 -0.53; O -0.39 -2.09 2.90"}, "hops": [{"top_eV": 0.46, "neighbours_at_the_top_Å": "O 2.29, O 2.30, O 2.41, O 2.46", "next_site_eV": 0.18, "neighbours_there_Å": "O 2.43, O 2.47, O 2.49, O 2.53, O 2.62", "guest_moves_Å": 3.0, "film's_largest_move_Å": 0.7, "lesser_sites_passed": 3}, {"top_eV": 0.44, "neighbours_at_the_top_Å": "O 2.30, O 2.39", "next_site_eV": 0.17, "neighbours_there_Å": "O 2.36, F 2.47, O 2.51, O 2.67", "guest_moves_Å": 2.3, "film's_largest_move_Å": 0.7}, {"top_eV": 0.55, "neighbours_at_the_top_Å": "O 2.24, F 2.38, F 2.52, O 2.62", "next_site_eV": 0.24, "neighbours_there_Å": "O 2.33, F 2.44, F 2.47", "guest_moves_Å": 7.3, "film's_largest_move_Å": 0.4, "lesser_sites_passed": 6}, {"top_eV": 0.62, "neighbours_at_the_top_Å": "O 2.31, O 2.34, F 2.40", "next_site_eV": 0.24, "neighbours_there_Å": "O 2.39, O 2.41, O 2.57, O 2.62", "guest_moves_Å": 5.4, "film's_largest_move_Å": 0.4, "lesser_sites_passed": 3}, {"top_eV": 0.6, "neighbours_at_the_top_Å": "O 2.31, F 2.56, O 2.56", "next_site_eV": 0.12, "neighbours_there_Å": "F 2.25, O 2.33, F 2.41, O 2.43, O 2.49", "guest_moves_Å": 3.6, "film's_largest_move_Å": 0.4, "lesser_sites_passed": 1}, {"top_eV": 0.54, "neighbours_at_the_top_Å": "F 2.26, O 2.31, F 2.37, O 2.46, O 2.49", "next_site_eV": 0.44, "neighbours_there_Å": "F 2.21, O 2.23, F 2.47", "guest_moves_Å": 1.6, "film's_largest_move_Å": 0.7}], "film's_bonds_changed_at_the_end": "none", "lasting_change_in_the_film_eV": 0.0}}}, "run_times": ["further relaxations at one charge, in r²SCAN at the searches' cutoff, in our DFT code, 3 runs (113 atoms): 1,575 to 3,378 s each on 16 vCPUs (AMD EPYC, Intel Xeon).", "a stretch of the search for hops, in r²SCAN at the searches' cutoff, in our DFT code, 10 runs (113 atoms): 7,485 to 10,201 s each on 16 vCPUs (AMD EPYC, AMD EPYC 9755, Intel Xeon).", "a stretch of the search for hops, in r²SCAN at the searches' cutoff, in our DFT code, 3 runs (113 atoms): 1,266 to 2,215 s each on one H100.", "single points in r²SCAN, with the search for lower states, in our DFT code, 9 runs (112 to 113 atoms): 142 to 1,598 s each on 8 vCPUs (AMD EPYC, Intel Xeon).", "single points in r²SCAN, then r²SCAN+rVV10, then PBEsol, with the search for lower states, in our DFT code, 9 runs (113 atoms): 240 to 416 s each on 8 vCPUs (AMD EPYC, Intel Xeon).", "single points in HSE06, then DD-PBE0, with the search for lower states, in our DFT code, 9 runs (113 atoms): 39 to 66 s each on one H100.", "relaxations of the film with the guest taken out, in r²SCAN at the searches' cutoff, in our DFT code, 3 runs (112 atoms): 167 to 221 s each on 4 vCPUs (AMD EPYC)."]}